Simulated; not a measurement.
{"formula": "SnGe2Se3", "space_group": "P3m1", "property": "spin–orbit splittings at the band edges", "method": {"name": "r²SCAN with spin–orbit coupling", "program": "dft", "known_error": "In our tests on 11 semiconductors with no atom heavier than tellurium, r²SCAN's split-off energies were typically 5% under the measured ones (in Carrier and Wei, arXiv:cond-mat/0403409), while its gaps are usually too narrow, and its spin splittings have had only one test against measurement (Sakano et al., arXiv:1205.3005)."}, "notes": ["The bands, and so the gap, were made self-consistent with spin–orbit coupling, with no atom moved.", "Coordinates of k are in the reciprocal axes of the conventional cell."], "caution": "The crystal's structure or ground state is in some doubt; see the notes after the results.", "structure": {"cell": {"a": 4.005, "c": 10.487}, "sites": [["Sn", "1a", 0, 0, 0], ["Ge", "1b", "1/3", "2/3", 0.3425], ["Ge", "1c", "2/3", "1/3", 0.659], ["Se", "1a", 0, 0, 0.5326], ["Se", "1b", "1/3", "2/3", 0.8497], ["Se", "1c", "2/3", "1/3", 0.2155]], "relaxed_in": "r²SCAN+rVV10", "starting_structure": "a calculated one from the Open Quantum Materials Database"}, "values": {"r²SCAN_gap_without_the_coupling_eV": 0.38, "r²SCAN_gap_with_the_coupling_eV": 0.29, "valence_top_at": "near k = (0, 0.09, 0.14)", "conduction_bottom_at": "near k = (0.48, 0.03, 0.5)", "valence_spin_splitting_meV": 95, "conduction_spin_splitting_meV": 72}, "ground_state": {"method": "r²SCAN+rVV10", "program": "dft", "energy_above_hull_meV_per_atom": 63, "magnetic_order": "none"}, "notes_on_the_results": {"notes": ["Without the coupling, neither edge is a threefold level that lies clear of the other bands, so no split-off energy is given.", "Spins at the valence edge: the band's two branches lie 95 meV apart. The edge lies 0.186 Å⁻¹ from Γ, where time reversal makes them meet, and 334 meV higher than the band there. That is more than the splitting, so the edge has been moved by something else, and no linear coefficient describes it. Close to Γ the band's branches part by 2αk, with α of 0.33 eV Å across [0 0 1] and next to nothing along it, which doesn't count as the edge's.", "Spins at the conduction edge: the band's two branches lie 72 meV apart. The edge lies 0.052 Å⁻¹ from L, where time reversal makes them meet, and 43 meV lower than the band there. The mean of the two branches is lower at the edge too, and without the coupling the edge already lies 0.04 Å⁻¹ from L. So it has been moved by something besides the splitting, and no linear coefficient describes it. Close to L the band's branches part by 2αk, with α of 1.46 eV Å along [2 1 −3], 0.83 along [0 1 0], and next to nothing at right angles to both, which doesn't count as the edge's.", "The remaining notes are on the crystal's structure and ground state.", "In r²SCAN+rVV10, a gap as narrow as this crystal's is often half the real one, or less."]}, "run_times": {"this_property": ["r²SCAN single point, 2 runs (6 atoms): 9 s (72 k-points) and 11 s (243 k-points) on 4 vCPUs (AMD EPYC).", "r²SCAN single point with band energies, 4 runs (6 atoms, 192 k-points): from 13 s (bands at 36 k-points) to 22 s (bands at 124 k-points) on 4 vCPUs (AMD EPYC), summing to 64 s.", "r²SCAN+SOC single point with band energies (6 atoms, 144 k-points, with a search for the band edges over many further k-points): 18 s on 16 vCPUs (AMD EPYC).", "Together these used 10 vCPU-minutes."]}}